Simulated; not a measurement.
{"formula": "GaAlSb2", "space_group": "P-4m2", "property": "a dopant's or impurity's charge states, levels and formation energy", "of": {"defect": "Sr on Ga's site"}, "series": ["Guests on Ga's site in GaAlSb2 (P-4m2)", "Sr on Ga's site in different crystals"], "results": {"r²SCAN+rVV10": {"method": {"name": "r²SCAN+rVV10 supercell at one k-point, searched from several starting structures in PBEsol, corrected for its size, and set against HSE06's band edges, with the energies of the states that are stable or nearly so from a larger supercell of 96 atoms at four k-points", "program": "VASP 6.6.1 for the supercells and the alignment of the band edges, and our DFT code for the host's permittivities, gap in HSE06 and competing phases, with our own scripts for the search, the relaxations and the size correction", "known_error": "As it's run here, 23 levels of single acceptors were 0.20 eV from measured ones on average, or 48% of their mean depth, and mostly too deep. It gave no value for 1 more, which may be the harder ones. The tests of the method as it's run here weren't blind: the calculation, and our rules for which values count, were refined after results on those cases had been seen, though nothing was fitted to them. With earlier builds and no larger supercell, a blind test missed our pass mark on 15 acceptors, whose depths were 0.20 eV from measured ones on average (75% of the mean depth), and mostly too large. Formation energies were checked only for 8 interstitial 3d metals in Si, and were 0.43 eV (16%) from measured ones on average, and mostly too low.", "formation_energies": "They are VASP's, all lowered by 0.02 eV, which is our DFT code's difference from it on single points at a charge of −1, each with its own elements. That is because VASP's PAW files here are lighter."}, "values": {"host_band_gap_in_HSE06_eV": 1.09, "stable_charges": [0, -1], "further_charges_may_be_stable": true, "transition_levels": [{"charges": "0/-1", "above_valence_band_eV": 0.09, "below_conduction_band_eV": 1.0}], "formation_energy_with_fermi_level_at_valence_band_top_eV": {"0": 2.86, "-1": 2.96}, "formation_energy_with_fermi_level_in_mid_gap_eV": 2.41, "growth_for_these_energies": {"favours_the_defect": "most", "chemical_potentials_from_elements_at_0_K_eV": {"Sr": -2.3, "Ga": -0.35}, "in_equilibrium_with": ["solid GaSb from the Materials Project", "solid AlSb from the Materials Project", "solid Sr₂Sb₃ from the Materials Project", "solid Sr₅Al₂Sb₆ from the Materials Project"]}, "unpaired_electrons": {"0": 1, "-1": 0}}, "bader_charges": {"method": "Bader's partition of r²SCAN+rVV10's density in our DFT code, on VASP's structures and spins, in units of e. They are usually much smaller than formal charges.", "by_the_cell's_charge": {"0": {"guest": 1.39, "atom_that_it_replaces": 0.4, "nearest_neighbours": [{"element": "Sb", "count": 4, "mean_charge": -1.37, "in_the_perfect_crystal": -1.12}]}, "−1": {"guest": 1.4, "atom_that_it_replaces": 0.4, "nearest_neighbours": [{"element": "Ga", "count": 1, "mean_charge": 0.26, "in_the_perfect_crystal": 0.4}, {"element": "Sb", "count": 4, "mean_charge": -1.42, "in_the_perfect_crystal": -1.12}]}}}, "second_code": {"method": "Our DFT code repeated the stable states in r²SCAN+rVV10 as single points on VASP's structures and spins, with its own PAW files and its own energies of the elements. It then searched each for a lower electronic state, with the spin free and the atoms held. The structures, the band edges, any change in a larger supercell and any hydrogen-like estimate are taken from the first calculation, so those aren't checked.", "levels_above_valence_band": {"(0/−1)": {"VASP_eV": 0.09, "dft_eV": 0.1, "difference_as_percent_of_the_gap": 0.4}}, "formation_energy_from_the_elements_in_mid_gap": {"VASP_eV": 0.48, "dft_eV": 0.46, "difference_as_percent": -3.7}, "search_by_charge": {"0": "It found no state more than 0.05 eV lower.", "−1": "It found no state more than 0.05 eV lower."}}}, "HSE06": {"method": {"name": "HSE06 supercell at one k-point, with the atoms relaxed from where r²SCAN+rVV10 left them after a search in PBEsol, and corrected for its size, with r²SCAN+rVV10's changes of energy in a larger supercell of 96 atoms at four k-points", "program": "Our DFT code, after the semilocal runs in VASP 6.6.1, with our own scripts for the search, the relaxations and the size correction", "known_error": "As it's run here, 22 levels of single acceptors were 0.12 eV from measured ones on average, or 29% of their mean depth. It gave no value for 2 more, which may be the harder ones. The tests of the method as it's run here weren't blind: the calculation, and our rules for which values count, were refined after results on those cases had been seen, though nothing was fitted to them."}, "values": {"host_band_gap_eV": 1.09, "stable_charges": [0, -1], "further_charges_may_be_stable": true, "transition_levels": [{"charges": "0/-1", "above_valence_band_eV": 0.19, "below_conduction_band_eV": 0.9, "doubt": "Its hole may be widely spread, which in so small a cell makes it too deep"}]}}, "DD-RSH-CAM": {"method": {"name": "DD-RSH-CAM supercell at one k-point, with the atoms relaxed from where r²SCAN+rVV10 left them after a search in PBEsol, and corrected for its size, with r²SCAN+rVV10's changes of energy in a larger supercell of 96 atoms at four k-points", "program": "Our DFT code, after the semilocal runs in VASP 6.6.1, with our own scripts for the search, the relaxations and the size correction", "known_error": "As it's run here, 20 levels of single acceptors were 0.53 eV from measured ones on average, or 122% of their mean depth, and mostly too deep. We count that as a miss. It gave no value for 4 more, which may be the harder ones. The tests of the method as it's run here weren't blind: the calculation, and our rules for which values count, were refined after results on those cases had been seen, though nothing was fitted to them."}, "values": {"host_band_gap_eV": 1.16, "stable_charges": [0, -1], "further_charges_may_be_stable": true, "transition_levels": [{"charges": "0/-1", "above_valence_band_eV": 0.22, "below_conduction_band_eV": 0.95, "doubt": "Its hole may be widely spread, which in so small a cell makes it too deep"}]}}}, "formation_energy_from_the_elements_in_mid_gap": {"about": "The guest comes from its element at 0 K, and any atom that it replaces returns to its own, so no compound limits their chemical potentials. The Fermi level is in the middle of HSE06's gap, and each method has its own lowest charge there. The elements have r²SCAN's structures and magnetic orders in each method, but for weak moments and moves worth under 0.05 eV, and any change that r²SCAN found in a larger supercell is added in each. Unless it's noted otherwise, the r²SCAN and rev-vdW-DF2 values are VASP's, shifted by our DFT code's difference from it on single points in r²SCAN. The HSE06 value comes from the same code and supercells as its levels, with no dispersion forces. The rev-vdW-DF2 value comes from single points in VASP on r²SCAN's structures and spins, at each charge within 0.5 eV of the lowest in r²SCAN. HSE06's and rev-vdW-DF2's formation energies haven't been checked against measurements.", "r²SCAN+rVV10": {"program": "VASP, shifted towards our DFT code", "charge": -1, "energy_eV": 0.46}, "HSE06": {"program": "our DFT code", "charge": -1, "energy_eV": 0.68, "by_charge_with_fermi_level_at_valence_band_top_eV": {"0": 1.04, "−1": 1.23}}, "rev-vdW-DF2": {"program": "VASP, shifted towards our DFT code", "charge": -1, "energy_eV": 0.43}, "agreement": {"on_the_sign": "they agree", "spread_eV": 0.25, "spread_as_percent_of_the_mean_size": 48}}, "explaining_quantities": {"about": "These are for the first supercell, and the charges that came out stable, except those whose energy is only an estimate. Each functional relaxes from the last one's structure, and stops once it's predicted to gain under 8 meV more (16 in r²SCAN, after its first step), so distances may be a few hundredths of an Å off its own minimum, or still the last one's. One k-point can split bonds that should be equal, by as much as 6% for a soft centre in a narrow gap, and so a splitting of that size doesn't show a real distortion. A guest's move off its site may be false too. Orbitals are Kohn–Sham ones at the supercell's one k-point, which misses the band edges, and count from that functional's own valence-band top with no correction for the cell's charge, so they aren't transition levels. The nearest atoms needn't all be bonded.", "host_band_edges_on_r²SCAN+rVV10's_structure_with_the_mean_potentials_aligned": {"r²SCAN+rVV10": {"valence_band_top_eV": 0.0, "conduction_band_bottom_eV": 0.73}, "HSE06": {"conduction_band_bottom_eV": 0.86}}, "host_static_permittivity_in_r²SCAN_principal_values": [13.6, 13.6, 13.6], "r²SCAN+rVV10": {"moments_and_shares": "within VASP's atomic spheres", "nearest_atoms_of_the_replaced_atom_Å": {"Sb": [2.65, 2.65, 2.65, 2.65]}, "by_charge": {"0": {"nearest_atoms_Å": {"Sb": [3.06, 3.08, 3.2, 3.21], "Al": [3.76, 3.77]}, "guest_off_its_site_Å": 0.95, "largest_move_of_a_host_atom_Å": 1.18, "the_cell's_moment_μB": 1, "moment_on_the_guest_μB": 0.03, "highest_filled_orbital": {"eV": 0.02, "percent_on_the_guest": 4}, "lowest_empty_orbital": {"eV": 0.25, "percent_on_the_guest": 5}}, "-1": {"nearest_atoms_Å": {"Sb": [3.11, 3.11, 3.13, 3.25], "Ga": [3.51], "Al": [3.83]}, "guest_off_its_site_Å": 1.06, "largest_move_of_a_host_atom_Å": 1.42, "the_cell's_moment_μB": 0, "highest_filled_orbital": {"eV": -0.06, "percent_on_the_guest": 4}, "lowest_empty_orbital": {"eV": 1.48, "percent_on_the_guest": 3}}}}, "HSE06": {"moments_and_shares": "Hirshfeld's and Voronoi's, in our DFT code", "nearest_atoms_of_the_replaced_atom_Å": {"Sb": [2.65, 2.65, 2.66, 2.66]}, "by_charge": {"0": {"nearest_atoms_Å": {"Sb": [3.06, 3.08, 3.15, 3.16], "Al": [3.81]}, "guest_off_its_site_Å": 0.88, "largest_move_of_a_host_atom_Å": 1.13, "the_cell's_moment_μB": 1, "moment_on_the_guest_μB": 0.06, "highest_filled_orbital": {"eV": -0.01, "percent_on_the_guest": 4}, "lowest_empty_orbital": {"eV": 0.45, "percent_on_the_guest": 6}}, "-1": {"nearest_atoms_Å": {"Sb": [3.09, 3.12, 3.12, 3.2], "Ga": [3.56], "Al": [3.85]}, "guest_off_its_site_Å": 1.0, "largest_move_of_a_host_atom_Å": 1.39, "the_cell's_moment_μB": 0, "highest_filled_orbital": {"eV": -0.08, "percent_on_the_guest": 4}, "lowest_empty_orbital": {"eV": 1.85, "percent_on_the_guest": 3}}}}, "DD-RSH-CAM": {"moments_and_shares": "Hirshfeld's and Voronoi's, in our DFT code", "nearest_atoms_of_the_replaced_atom_Å": {"Sb": [2.66, 2.66, 2.66, 2.66]}, "by_charge": {"0": {"nearest_atoms_Å": {"Sb": [3.06, 3.07, 3.14, 3.15], "Al": [3.78, 3.8]}, "guest_off_its_site_Å": 0.91, "largest_move_of_a_host_atom_Å": 1.14, "the_cell's_moment_μB": 1, "moment_on_the_guest_μB": 0.06, "highest_filled_orbital": {"eV": 0.01, "percent_on_the_guest": 4}, "lowest_empty_orbital": {"eV": 0.53, "percent_on_the_guest": 5}}, "-1": {"nearest_atoms_Å": {"Sb": [3.08, 3.1, 3.12, 3.17], "Ga": [3.54], "Al": [3.82]}, "guest_off_its_site_Å": 1.02, "largest_move_of_a_host_atom_Å": 1.39, "the_cell's_moment_μB": 0, "highest_filled_orbital": {"eV": -0.08, "percent_on_the_guest": 4}, "lowest_empty_orbital": {"eV": 1.84, "percent_on_the_guest": 4}}}}}, "structure": {"host": {"relaxed_in": "r²SCAN+rVV10", "relaxed_by": "our DFT code", "cell": {"a": 4.338, "c": 6.129}, "sites": [["Ga", "1a", 0, 0, 0], ["Al", "1c", 0.5, 0.5, 0.5], ["Sb", "2g", 0, 0.5, 0.2487]], "starting_structure": "an ordered model of a disordered alloy, made by putting other elements into a structure from the Materials Project or the Crystallography Open Database and relaxing it with the learned potential PET-OMat"}, "defect_in_r²SCAN+rVV10": {"supercell_vectors_Å": [[-4.338, -8.677, -6.129], [4.338, -8.677, 6.129], [-8.677, 4.338, 6.129]], "the_16_nearest_atoms_from_the_guest_by_charge_Å": {"0": [["Sb", -0.02, -2.94, 0.88], ["Sb", -0.03, 2.8, 1.29], ["Sb", 2.09, -0.35, -2.4], ["Sb", -2.13, -0.36, -2.37], ["Al", 2.24, 1.94, 2.3], ["Al", -2.32, 1.91, 2.28], ["Al", 2.18, -2.6, 2.24], ["Al", -2.25, -2.59, 2.22], ["Ga", 0.0, 4.05, -0.99], ["Sb", 2.13, -0.34, 3.67], ["Sb", -2.17, -0.36, 3.69], ["Ga", 4.22, -0.33, -0.87], ["Ga", -4.35, -0.35, -0.98], ["Sb", 4.29, 1.84, 0.65], ["Sb", -4.38, 1.8, 0.61], ["Al", -2.2, 1.75, -3.94]], "-1": [["Sb", -0.12, -2.28, 2.12], ["Sb", 2.2, 1.14, -1.89], ["Sb", -2.31, 1.05, -1.82], ["Sb", -0.03, 2.97, 1.33], ["Ga", -0.08, -3.51, -0.25], ["Al", 2.16, -1.21, 2.93], ["Al", -2.38, -1.17, 2.92], ["Al", 2.15, -1.05, -3.34], ["Al", -2.34, -1.12, -3.28], ["Sb", 2.09, -3.24, -1.78], ["Sb", -2.26, -3.28, -1.72], ["Ga", 4.28, 1.05, -0.31], ["Sb", 4.23, -1.12, 1.25], ["Ga", -4.45, 1.02, -0.32], ["Sb", -4.46, -1.12, 1.26], ["Al", 2.09, 3.25, 2.85]]}}}, "notes": {"on all the methods": ["Charges from +1 to −1 were calculated, in a supercell of 48 atoms whose images lie 11.5 Å apart. There, at one mean-value k-point, away from Γ, VASP relaxed 54 defect structures with PBEsol, and then, with r²SCAN+rVV10, the best at each charge that the defect held. A relaxation stops, often at its first step in the second functional, once it is predicted to gain under 4 meV more in the first or 8 meV in the second (16 after its first step), and that gain is counted. One that runs out of steps may have up to 50 meV left. The size correction (after Kumagai and Oba) uses a static permittivity of 13.6. Of the structures in PBEsol, 36 began from random distortions, at charges of +1, 0 and −1. Where PBEsol left other forms near the best there, the lowest few were relaxed in r²SCAN+rVV10 too. Last, six in PBEsol began from the best structure of a nearby charge. That stage found no clearly lower state that is counted. Since the first supercell's size can decide between close structures, five more of them, at charges of 0 and −1, were relaxed in r²SCAN+rVV10 in a larger one too. No clearly lower state came of that.", "Only the nearest neighbours are listed, so longer bonds may be left out.", "Every value leaves out spin–orbit coupling, which in r²SCAN+rVV10 narrows the host's gap by 0.21 eV (28%).", "The host was relaxed with its symmetry kept. On a coarser k-mesh that both codes took, VASP's gap with the supercell's PAW files differs from our DFT code's in HSE06 by +0.032 eV (+2.9%), and in DD-RSH-CAM by +0.132 eV (+11.2%). The conduction-band bottom is set by our DFT code's gap, so depths below it from VASP's cells would change by as much against VASP's own.", "DD-RSH-CAM's share of exact exchange comes from the electronic permittivity in r²SCAN, and wasn't made self-consistent. Fitted to the screening in the random-phase approximation on r²SCAN's bands, its inverse range is 1.15 Å⁻¹.", "The search can still miss a lower structure. In 91 settled defects of a random sample, twelve further random starting structures at each charge that they held lowered the least energy at some Fermi level by over 0.1 eV in 11, in r²SCAN's first supercell. The median of those falls was 0.4 eV (17% of the gap), and the largest 1.9 eV. Counting unstable charges too, 27 of 424 states fell by over 0.1 eV. This record's values include no such further random structures.", "To scale any error here, 0.1 eV is 9.1% of this crystal's gap in HSE06. The tests and other runs of ours that the methods' notes cite mostly used earlier builds of the programs."], "on r²SCAN+rVV10": ["Aligned by the mean electrostatic potential, HSE06's valence-band top lies 0.23 eV below r²SCAN+rVV10's, and its conduction-band bottom 0.13 eV above r²SCAN+rVV10's, whose gap is 0.73 eV with the supercell's settings. Unless it is said below, a deep level stays put while those edges move, so its depth changes by that edge's shift.", "With r²SCAN+rVV10, VASP also relaxed the states that are stable or nearly so in a larger supercell, of 96 atoms whose images lie 15.0 Å apart, and corrected them likewise. That changed their energies by +0.17 eV at 0 and +0.10 eV at −1. In that cell they and the perfect crystal were last relaxed with four k-points in place of one, which by itself changed their energies by up to 0.04 eV, except that a state with a trapped or a widely spread carrier kept one, and takes that change from a state without it. The results include those changes, while the structures are the first cell's. Any other charge takes the change of the nearest one that was repeated. Counting from the valence-band top, the first cell alone gave (0/−1) at 0.16 eV.", "At a charge of 0 the hole has a wide orbital made of the band's own states, so that hole's energy is counted from the valence-band top, and moves with it from r²SCAN to HSE06.", "At a charge of −1, it has 4 Sb at 3.11 to 3.25 Å and 1 Ga at 3.51 Å, where Ga had 4 Sb at 2.65 Å, and lies 1.1 Å off the site, and one Sb atom has moved 1.4 Å away from the defect's site. At a charge of 0, with one unpaired electron and 38% of the atoms' spin on two Sb, it has 4 Sb at 3.06 to 3.21 Å, where Ga had 4 Sb at 2.65 Å, and lies 1.0 Å off the site, and one Sb atom has moved 1.2 Å away from the defect's site.", "These energies put the crystal 4 meV per atom above its competing phases of other formulas, which is within the functional's error, so it is taken as level with them, which narrows the chemical potentials' range or fixes them.", "These further numbers aren't settled. A state at a charge of +1 isn't counted, since a carrier is too loosely held for this method to be trusted on its energy. If it is counted, then by r²SCAN+rVV10's own states, at +1, 0 and −1, (+1/0) lies 0.05 eV above the valence-band top. A carrier in a wide orbital is counted from its band edge there, and moves with it from r²SCAN to HSE06. The energy of so spread a hole depends on the cell. At its one k-point, the perfect crystal's highest filled level lies 0.16 eV below the valence-band top.", "The supercell's shape and volume were held, and the strain around this Sr reaches its images, so the formation energies may be too high or too low.", "The chemical potentials rest on energies at 0 K in r²SCAN+rVV10, by our DFT code, of the elements, the host and any competing phases, each relaxed within its symmetry and searched for lower magnetic states in small cells. Those phases were picked from lists of known and predicted crystals by earlier calculations and learned potentials' estimates, so one may have been missed. Unmeasured cells that seem to be only the host with a little of the guest weren't counted."], "on HSE06": ["Our DFT code then relaxed the perfect cell and three of the defect's structures in HSE06, on the same lattice but without dispersion forces. The perfect cell's atoms moved by up to 0.01 Å, which gained 0.00 eV, and the defect's structures were given the same moves beforehand. The valence-band top and the gap of 1.09 eV are HSE06's by our DFT code for the crystal's own cell, whose atoms were relaxed likewise, but on a k-mesh and with its symmetry kept. That hardly changed the gap.", "A carrier is widely spread in the hybrid. In so small a cell such a hole's exchange with itself and the size correction tend to make its level too deep, and it may really be shallow.", "At each structure's end our DFT code searched for a lower electronic state, with the net spin free. The atoms were held in that search, so it can miss a state that is lower only once they have moved. For the states that count it found none more than 0.03 eV lower.", "With r²SCAN+rVV10, VASP also relaxed the states that are stable or nearly so in a larger supercell, of 96 atoms whose images lie 15.0 Å apart, and corrected them likewise. That changed their energies by +0.17 eV at 0 and +0.10 eV at −1. In that cell they and the perfect crystal were last relaxed with four k-points in place of one, which by itself changed their energies by up to 0.04 eV, except that a state with a trapped or a widely spread carrier kept one, and takes that change from a state without it. HSE06 wasn't run in that cell, and its energies at those charges are given the same changes. Any other charge takes the change of the nearest one that was repeated.", "As the Fermi level rises through the gap, the defect's charge goes from 0 to −1. (0/−1) lies 0.19 eV above the valence-band top and 0.90 eV below the conduction-band bottom. No positive state was found to be stable in the gap.", "Counting from the valence-band top, the study from r²SCAN+rVV10's energies, in the same gap, has (0/−1) at 0.09 eV.", "At a charge of −1, it has 4 Sb at 3.09 to 3.20 Å and 1 Ga at 3.56 Å, where Ga had 4 Sb at 2.65 Å, and lies 1.0 Å off the site, and one Sb atom has moved 1.4 Å away from the defect's site. At a charge of 0, with one unpaired electron and 38% of the atoms' spin on two Sb, it has 4 Sb at 3.06 to 3.16 Å, where Ga had 4 Sb at 2.65 Å, and lies 0.9 Å off the site, and one Sb atom has moved 1.1 Å away from the defect's site.", "The defect's own relaxation in HSE06 gained 0.02 eV at 0 and 0.02 eV at −1. At a charge of 0 a carrier has a wide orbital, which in so small a cell gains up to 0.09 eV too much by exchange with itself, so it may be bound that much less.", "The following capture's numbers are only for information, and aren't settled, since a carrier has a wide orbital, which so small a cell confines. At a charge of 0 the defect can capture an electron from the conduction-band bottom, which frees 0.90 eV. The atoms then move, by 11.2 amu^½ Å in mass-weighted distance, and give 0.21 eV to phonons, so the emission peaks at 0.69 eV. Of that relaxation, 0.02 eV is the correction for the cell's size, mostly for the ions' polarisation beyond it. The motion and its forces are only those within the cell. By the forces that set off that motion, the phonons' mean energy is 14 meV, and so the Huang–Rhys factor is 15. That makes the band 0.13 eV wide at half its height in the cold, and 0.25 eV at 300 K. The two states' parabolas cross 0.57 eV up, which is the classical barrier to capture without light. Any error in HSE06's gap passes into these energies.", "These further numbers aren't settled. A state at a charge of +1 isn't counted, since a carrier is held only weakly or loosely, and a distortion that wasn't calculated might trap it. If it is counted, then by HSE06's own states, at +1, 0 and −1, (+1/0) lies 0.12 eV above the valence-band top. The energy of so spread a hole depends on the cell. At its one k-point, the perfect crystal's highest filled level lies 0.19 eV below the valence-band top, and the hole gains up to 0.09 eV by exchange with itself."], "on DD-RSH-CAM": ["Our DFT code then relaxed the perfect cell and three of the defect's structures in DD-RSH-CAM, on the same lattice but without dispersion forces. The perfect cell's atoms moved by up to 0.02 Å, which gained 0.02 eV, and the defect's structures were given the same moves beforehand. The valence-band top and the gap of 1.16 eV are DD-RSH-CAM's by our DFT code for the crystal's own cell, whose atoms were relaxed likewise, but on a k-mesh and with its symmetry kept. That narrowed the gap by 0.01 eV. DD-RSH-CAM's share of exact exchange falls from 100% at short range to 8% at long range, which is the inverse of the crystal's electronic permittivity, and is half way between at 0.4 Å.", "A carrier is widely spread in the hybrid. In so small a cell such a hole's exchange with itself and the size correction tend to make its level too deep, and it may really be shallow.", "At each structure's end our DFT code searched for a lower electronic state, with the net spin free. The atoms were held in that search, so it can miss a state that is lower only once they have moved. For the states that count it found none more than 0.03 eV lower.", "With r²SCAN+rVV10, VASP also relaxed the states that are stable or nearly so in a larger supercell, of 96 atoms whose images lie 15.0 Å apart, and corrected them likewise. That changed their energies by +0.17 eV at 0 and +0.10 eV at −1. In that cell they and the perfect crystal were last relaxed with four k-points in place of one, which by itself changed their energies by up to 0.04 eV, except that a state with a trapped or a widely spread carrier kept one, and takes that change from a state without it. DD-RSH-CAM wasn't run in that cell, and its energies at those charges are given the same changes. Any other charge takes the change of the nearest one that was repeated.", "As the Fermi level rises through the gap, the defect's charge goes from 0 to −1. (0/−1) lies 0.22 eV above the valence-band top and 0.95 eV below the conduction-band bottom. No positive state was found to be stable in the gap.", "Counting from the valence-band top, the study from r²SCAN+rVV10's energies, in HSE06's gap of 1.1 eV, has (0/−1) at 0.09 eV. That puts (0/−1) 1.00 eV below HSE06's conduction-band bottom.", "At a charge of −1, it has 4 Sb at 3.08 to 3.17 Å and 1 Ga at 3.54 Å, where Ga had 4 Sb at 2.66 Å, and lies 1.0 Å off the site, and one Sb atom has moved 1.4 Å away from the defect's site. At a charge of 0, with one unpaired electron and 37% of the atoms' spin on two Sb, it has 4 Sb at 3.06 to 3.15 Å, where Ga had 4 Sb at 2.66 Å, and lies 0.9 Å off the site, and one Sb atom has moved 1.1 Å away from the defect's site.", "The defect's own relaxation in DD-RSH-CAM gained 0.02 eV at 0 and 0.02 eV at −1. At a charge of 0 a carrier has a wide orbital, which in so small a cell gains up to 0.14 eV too much by exchange with itself, so it may be bound that much less.", "The following capture's numbers are only for information, and aren't settled, since a carrier has a wide orbital, which so small a cell confines. At a charge of 0 the defect can capture an electron from the conduction-band bottom, which frees 0.95 eV. The atoms then move, by 11.8 amu^½ Å in mass-weighted distance, and give 0.23 eV to phonons, so the emission peaks at 0.72 eV. Of that relaxation, 0.02 eV is the correction for the cell's size, mostly for the ions' polarisation beyond it. The motion and its forces are only those within the cell. By the forces that set off that motion, the phonons' mean energy is 13 meV, and so the Huang–Rhys factor is 18. That makes the band 0.13 eV wide at half its height in the cold, and 0.26 eV at 300 K. The two states' parabolas cross 0.57 eV up, which is the classical barrier to capture without light. Any error in DD-RSH-CAM's gap passes into these energies.", "These further numbers aren't settled. A state at a charge of +1 isn't counted, since a carrier is held only weakly or loosely, and a distortion that wasn't calculated might trap it. If it is counted, then by DD-RSH-CAM's own states, at +1, 0 and −1, (+1/0) lies 0.20 eV above the valence-band top. The energy of so spread a hole depends on the cell. At its one k-point, the perfect crystal's highest filled level lies 0.19 eV below the valence-band top, and the hole gains up to 0.14 eV by exchange with itself."]}, "run_times": ["HSE06 single point, with a search for lower states, in our DFT code, 2 runs (48 atoms): 55 to 128 s each on 8 vCPUs (AMD EPYC).", "HSE06 relaxation, with a search for lower states, in our DFT code, 5 runs (48 atoms): 73 to 495 s each on 8 vCPUs (AMD EPYC, Intel Xeon).", "HSE06 band edges of the host in our DFT code (4 atoms): 7 s on 16 vCPUs (AMD EPYC).", "HSE06 relaxation of the host's own cell in our DFT code (4 atoms): 20 s on 8 vCPUs (Intel Xeon).", "HSE06 band edges of the host in our DFT code (4 atoms): 28 s on 8 vCPUs (Intel Xeon).", "DD-RSH-CAM single point, with a search for lower states, in our DFT code, 2 runs (48 atoms): 76 to 149 s each on 8 vCPUs (AMD EPYC).", "DD-RSH-CAM relaxation, with a search for lower states, in our DFT code, 5 runs (48 atoms): 109 to 381 s each on 8 vCPUs (AMD EPYC, Intel Xeon).", "DD-RSH-CAM band edges of the host in our DFT code (4 atoms): 7 s on 16 vCPUs (AMD EPYC).", "DD-RSH-CAM relaxation of the host's own cell in our DFT code (4 atoms): 11 s on 8 vCPUs (AMD EPYC).", "DD-RSH-CAM band edges of the host in our DFT code (4 atoms): 43 s on 8 vCPUs (Intel Xeon).", "HSE06 single point of a reference in our DFT code, 2 runs (1 to 4 atoms): 14 to 23 s each on 8 vCPUs (AMD EPYC, Intel Xeon).", "r²SCAN+rVV10 single point, with a search for lower states, in our DFT code, 3 runs (48 atoms): 42 to 59 s each on 8 vCPUs (AMD EPYC).", "r²SCAN+rVV10 single point of a reference in our DFT code, 2 runs (1 to 4 atoms): 6 s each on 8 vCPUs (AMD EPYC)."]}